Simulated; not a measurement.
{"formula": "Mn5Si3", "space_group": "I4/mcm", "property": "Bader charges", "method": {"name": "r²SCAN, with Bader's analysis of the density", "program": "our DFT code", "known_error": "In our tests on over 100 crystals, our DFT code's and VASP's mean charges of an element differed by 0.01 e in the median, and by about 0.3 e at most, in perchlorates, where our DFT code's match a calculation with all the electrons."}, "notes": ["Sites are numbered by element in the order of the structure's list, and are given only where an element's atoms differ by 0.05 e or more.", "A Bader charge is not an oxidation state: in a salt it's usually smaller, and in an alloy it also counts how the atoms share the space.", "Our own script averages the atoms' charges, and gives any maximum of the density on a bond between two like atoms of a non-metal or metalloid to those atoms.", "Electrons between the atoms, as in an electride, count as an atom's unless the density has a maximum there.", "The remaining notes are on the crystal's structure and ground state.", "r²SCAN can give a metal moments that are too large, or that the real one lacks, and can choose the wrong order.", "r²SCAN's large moments on Mn made several metals' volumes over 5% too large in our tests."], "caution": "The crystal's structure or ground state is in some doubt; see the notes after the results.", "values": {"mean_charges_e": {"Mn": 0.4, "Si": -0.66}, "charges_of_unlike_sites_e": {"Mn1": 0.3, "Mn2": 0.42, "Si1": -0.77, "Si2": -0.61}, "mean_basin_volumes_Å3": {"Mn": 11.5, "Si": 15.1}}, "structure": {"cell": {"a": 6.207, "c": 10.675}, "sites": [["Mn", "4c", 0, 0, 0], ["Mn", "16l", 0.1585, 0.6585, 0.1552], ["Si", "4a", 0, 0, 0.25], ["Si", "8h", 0.3633, 0.8633, 0]], "relaxed_in": "r²SCAN", "starting_structure": "a calculated one from the Open Quantum Materials Database"}, "ground_state": {"method": "r²SCAN", "program": "our DFT code", "energy_above_hull_meV_per_atom": 68, "magnetic_order": "antiferromagnetic"}, "notes_on_the_results": {"notes": ["The remaining notes are on the crystal's structure and ground state.", "The crystal lies 68 meV per atom above another structure of this formula, a measured one (COD 9016260) in space group P6_3/mcm.", "Against the structure on which the magnetic orders were first compared, the lowest one's relaxation strains the crystal by up to 2.3%."]}, "run_times": {"this_property": ["Our DFT code, r²SCAN single point with Bader charges (32 atoms, 216 k-points, spin-polarised): 44 s on 16 vCPUs (AMD EPYC)."]}}